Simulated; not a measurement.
{"formula": "TlSr2CaCu2O7", "space_group": "P4/mmm", "property": "electric field gradients and quadrupole couplings", "method": {"name": "r²SCAN", "program": "dft", "known_error": "In our tests on 74 crystals, 83 quadrupole couplings of various elements lay typically 10% from the measured ones, and within 25% four times in five, though small ones can be far off."}, "notes": ["The gradients are for atoms at rest. Vzz is the tensor's principal value of largest size. A coupling is the size of eQVzz/h, for the isotope's tabulated quadrupole moment Q (Stone, IAEA, INDC(NDS)-0833, 2021). A site's number counts its element's sites in the structure's order.", "Spin–orbit coupling is left out, which can move the gradients at and beside Tl. In our tests it moved some heavy elements' by next to nothing, and Bi's in Bi₂Se₃ by over half.", "We haven't compared a gradient at Tl with measurement, so the known error doesn't cover it.", "The remaining notes are on the crystal's structure and ground state.", "r²SCAN binds monovalent Cu in oxides too weakly against divalent Cu and the metal, by about 0.1 eV for each Cu atom in our test against measurement. So it makes Cu₂O unstable against CuO and Cu, though the real one is stable."], "caution": "The crystal's structure or ground state is in some doubt; see the notes after the results.", "structure": {"cell": {"a": 3.734, "c": 12.139}, "sites": [["Tl", "1a", 0, 0, 0], ["Sr", "2h", 0.5, 0.5, 0.2091], ["Ca", "1d", 0.5, 0.5, 0.5], ["Cu", "2g", 0, 0, 0.3603], ["O", "1c", 0.5, 0.5, 0], ["O", "2g", 0, 0, 0.1715], ["O", "4i", 0, 0.5, 0.3716]], "relaxed_in": "r²SCAN", "starting_structure": "a calculated one from the Materials Project"}, "values": {"sites": {"Tl": {"Vzz_1e21_V_per_m2": -52.0, "asymmetry": 0.0}, "Sr": {"Vzz_1e21_V_per_m2": -3.83, "asymmetry": 0.0, "isotope": "87Sr", "quadrupole_coupling_size_MHz": 28.3, "highest_NQR_line_MHz": 4.71}, "Ca": {"Vzz_1e21_V_per_m2": -2.33, "asymmetry": 0.0, "isotope": "43Ca", "quadrupole_coupling_size_MHz": 2.29, "highest_NQR_line_MHz": 0.492}, "Cu": {"Vzz_1e21_V_per_m2": -9.33, "asymmetry": 0.0, "Vzz_axis": "along c", "isotope": "63Cu", "quadrupole_coupling_size_MHz": 49.6, "highest_NQR_line_MHz": 24.8}, "O1": {"Vzz_1e21_V_per_m2": -8.07, "asymmetry": 0.0, "isotope": "17O", "quadrupole_coupling_size_MHz": 5.0, "highest_NQR_line_MHz": 1.5}, "O2": {"Vzz_1e21_V_per_m2": 13.7, "asymmetry": 0.0, "isotope": "17O", "quadrupole_coupling_size_MHz": 8.47, "highest_NQR_line_MHz": 2.54}, "O3": {"Vzz_1e21_V_per_m2": 16.0, "asymmetry": 0.28, "isotope": "17O", "quadrupole_coupling_size_MHz": 9.91, "highest_NQR_line_MHz": 2.93}}}, "ground_state": {"method": "r²SCAN", "program": "dft", "energy_above_hull_meV_per_atom": 8, "magnetic_order": "none"}, "notes_on_the_results": {"notes": ["By Löwdin's projections, Cu's d orbitals hold 9.25 electrons, and dxy + dx²−y² − (dxz + dyz)/2 − dz² is −0.53, with z along the axis of Vzz. These counts move charge from anions to cations, so they compare only between sites with like neighbours, and to about 0.03 electron. A positive imbalance makes Vzz more positive, but uneven p orbitals, which aren't counted, often outweigh it.", "At Tl, Sr, Ca, O1, O2 and O3, a coarser mesh of k-points may change the gradient by up to a quarter, or by 0.04 × 10²¹ V/m² where it is small.", "The remaining notes are on the crystal's structure and ground state.", "By the formula's charges, there are holes on its Cu or its anions, which r²SCAN may spread too far. So the real crystal may have moments or a gap, as most other salts with such holes do in our calculations."]}, "run_times": {"this_property": ["r²SCAN single point with electric field gradients (13 atoms, 1,152 k-points): 13 s on 16 vCPUs (AMD EPYC).", "r²SCAN single point with electric field gradients (13 atoms, 512 k-points): 21 s on 4 vCPUs (AMD EPYC).", "r²SCAN single point (13 atoms, 512 k-points): 29 s on 4 vCPUs (AMD EPYC).", "Together these used 6.8 vCPU-minutes."]}}